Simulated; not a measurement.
{"formula": "C18H18N4O4", "space_group": "P-1", "property": "electric field gradients and quadrupole couplings", "method": {"name": "r²SCAN+rVV10", "program": "dft", "known_error": "In our tests on 74 crystals, 83 quadrupole couplings of various elements lay typically 10% from the measured ones, and within 25% four times in five, though small ones can be far off."}, "notes": ["The gradients are for atoms at rest. Vzz is the tensor's principal value of largest size. A coupling is the size of eQVzz/h, for the isotope's tabulated quadrupole moment Q (Stone, IAEA, INDC(NDS)-0833, 2021). A site's number counts its element's sites in the structure's order.", "Our tests had no ²H, and no ¹⁴N in a molecule. Where water or a CH₃, NH₃ or NH₄ group turns, a measured coupling is an average, and can be far smaller.", "The remaining notes are on the crystal's structure and ground state.", "In a crystal of molecules, the gap in r²SCAN+rVV10 was typically 35 to 45% narrower than by G₀W₀ in our tests."], "caution": "Some of these results are doubtful; see the notes after them.", "structure": {"cell": {"a": 7.005, "b": 7.006, "c": 9.128, "alpha": 83.27, "beta": 78.32, "gamma": 64.23}, "sites": [["C", "2i", 0.0342, 0.0909, 0.4863], ["C", "2i", 0.1452, 0.7013, 0.5574], ["C", "2i", 0.251, 0.2961, 0.0552], ["C", "2i", 0.3175, 0.7744, 0.9748], ["C", "2i", 0.3343, 0.3028, 0.1785], ["C", "2i", 0.3764, 0.718, 0.6993], ["C", "2i", 0.3868, 0.254, 0.9177], ["C", "2i", 0.3981, 0.7815, 0.0993], ["C", "2i", 0.451, 0.7316, 0.8347], ["H", "2i", 0.0799, 0.1179, 0.587], ["H", "2i", 0.0933, 0.5728, 0.5672], ["H", "2i", 0.0854, 0.3207, 0.0669], ["H", "2i", 0.1766, 0.05, 0.3988], ["H", "2i", 0.151, 0.8013, 0.9854], ["H", "2i", 0.2311, 0.3371, 0.2869], ["H", "2i", 0.2877, 0.6612, 0.4688], ["H", "2i", 0.2968, 0.815, 0.2082], ["H", "2i", 0.4895, 0.707, 0.5945], ["O", "2i", 0.1111, 0.2754, 0.8051], ["O", "2i", 0.4229, 0.2009, 0.6667], ["N", "2i", 0.1955, 0.7155, 0.7011], ["N", "2i", 0.3012, 0.2431, 0.7877]], "relaxed_in": "r²SCAN+rVV10", "starting_structure": "a measured one from the Crystallography Open Database"}, "values": {"sites": {"C1": {"Vzz_1e21_V_per_m2": 0.83, "asymmetry": 0.94}, "C2": {"Vzz_1e21_V_per_m2": 2.2, "asymmetry": 0.25}, "C3": {"Vzz_1e21_V_per_m2": 3.49, "asymmetry": 0.27}, "C4": {"Vzz_1e21_V_per_m2": 3.11, "asymmetry": 0.12}, "C5": {"Vzz_1e21_V_per_m2": 3.06, "asymmetry": 0.07}, "C6": {"Vzz_1e21_V_per_m2": 3.36, "asymmetry": 0.02}, "C7": {"Vzz_1e21_V_per_m2": -3.06, "asymmetry": 0.67}, "C8": {"Vzz_1e21_V_per_m2": 3.23, "asymmetry": 0.27}, "C9": {"Vzz_1e21_V_per_m2": 3.29, "asymmetry": 0.19}, "H1": {"Vzz_1e21_V_per_m2": 2.67, "asymmetry": 0.03, "isotope": "2H", "quadrupole_coupling_size_MHz": 0.185, "highest_NQR_line_MHz": 0.14}, "H2": {"Vzz_1e21_V_per_m2": 2.69, "asymmetry": 0.04, "isotope": "2H", "quadrupole_coupling_size_MHz": 0.186, "highest_NQR_line_MHz": 0.141}, "H3": {"Vzz_1e21_V_per_m2": 2.84, "asymmetry": 0.03, "isotope": "2H", "quadrupole_coupling_size_MHz": 0.196, "highest_NQR_line_MHz": 0.149}, "H4": {"Vzz_1e21_V_per_m2": 2.71, "asymmetry": 0.04, "isotope": "2H", "quadrupole_coupling_size_MHz": 0.187, "highest_NQR_line_MHz": 0.143}, "H5": {"Vzz_1e21_V_per_m2": 2.86, "asymmetry": 0.04, "isotope": "2H", "quadrupole_coupling_size_MHz": 0.198, "highest_NQR_line_MHz": 0.15}, "H6": {"Vzz_1e21_V_per_m2": 2.88, "asymmetry": 0.06, "isotope": "2H", "quadrupole_coupling_size_MHz": 0.199, "highest_NQR_line_MHz": 0.153}, "H7": {"Vzz_1e21_V_per_m2": 2.57, "asymmetry": 0.06, "isotope": "2H", "quadrupole_coupling_size_MHz": 0.178, "highest_NQR_line_MHz": 0.136}, "H8": {"Vzz_1e21_V_per_m2": 2.88, "asymmetry": 0.04, "isotope": "2H", "quadrupole_coupling_size_MHz": 0.199, "highest_NQR_line_MHz": 0.151}, "H9": {"Vzz_1e21_V_per_m2": 2.53, "asymmetry": 0.08, "isotope": "2H", "quadrupole_coupling_size_MHz": 0.175, "highest_NQR_line_MHz": 0.135}, "O1": {"Vzz_1e21_V_per_m2": -22.1, "asymmetry": 0.67, "isotope": "17O", "quadrupole_coupling_size_MHz": 13.7, "highest_NQR_line_MHz": 3.83}, "O2": {"Vzz_1e21_V_per_m2": -22.1, "asymmetry": 0.68, "isotope": "17O", "quadrupole_coupling_size_MHz": 13.7, "highest_NQR_line_MHz": 3.82}, "N1": {"Vzz_1e21_V_per_m2": -9.39, "asymmetry": 0.41, "Vzz_axis": "at 51° to its shortest bond (to C)", "isotope": "14N", "quadrupole_coupling_size_MHz": 4.64, "highest_NQR_line_MHz": 3.95}, "N2": {"Vzz_1e21_V_per_m2": -2.47, "asymmetry": 0.07, "Vzz_axis": "at 62° to its shortest bond (to O)", "isotope": "14N", "quadrupole_coupling_size_MHz": 1.22, "highest_NQR_line_MHz": 0.94}}}, "ground_state": {"method": "r²SCAN+rVV10", "program": "dft", "energy_above_hull_meV_per_atom": 356, "magnetic_order": "none"}, "notes_on_the_results": {"notes": ["By Löwdin's projections, N1's p orbital along the axis of Vzz holds 1.60 electrons, and the two across it 1.13 each on average; N2's p orbital along the axis of Vzz holds 1.13 electrons, and the two across it 1.06 each on average. These counts move charge from anions to cations, so they compare only between sites with like neighbours, and to about 0.03 electron. In our tests such counts followed large changes of a gradient, but not always those of about 10%.", "Where the asymmetry is near 1, Vzz's sign and axis say little.", "The remaining notes are on the crystal's structure and ground state.", "Its volume ends 5% smaller than in the measured structure from which it began. The calculation leaves out thermal and zero-point expansion."]}, "run_times": {"this_property": ["r²SCAN+rVV10 single point with electric field gradients (44 atoms, 100 k-points): 20 s on 16 vCPUs (Intel Xeon).", "r²SCAN+rVV10 single point (44 atoms, 100 k-points): 44 s on 16 vCPUs (Intel Xeon).", "Together these used 17 vCPU-minutes."]}}